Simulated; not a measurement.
{"formula": "GaSBr7", "space_group": "Pc", "property": "orbital make-up of the electronic states", "method": {"name": "r²SCAN+rVV10, with Löwdin's projections of the states", "program": "our DFT code", "known_error": "In our tests on 61 crystals, our DFT code and VASP agreed within 0.05 eV on a centre and 1 point on a share nine times in ten, but another choice of orbitals often changes a share by 10 to 60% of itself, and typically moves a centre by 0.1 eV, or by 0.3 for an early metal's d and 0.7 for a metal's p."}, "notes": ["Our DFT code projects the states on free atoms' orbitals, made orthogonal by Löwdin's method, and our own script averages over energy, so counts and shares are approximate.", "A shell's centre is the mean energy of the middle 80% of its filled states, over all its element's atoms, and its marks are the means around their 10% and 90% points. Its count includes its share of the bonds, so a formally empty shell has one too.", "Energies are from the valence-band top, and states are counted down to −17 eV. A shell may have gaps between its marks, so its centre is a mean and needn't be a level. Weight in a distant band can pull a mark far out, and the centre too.", "The shares of the highest filled and the lowest empty state are means over any states that are degenerate with them. Those within 0.3 eV can differ, since a flatter band nearby can outweigh that state.", "The rest of the states lies in shells that aren't named, such as most elements' outer s, or in no orbital, as between the atoms.", "These states are calculated without spin–orbit coupling, which would split Br 4p.", "The remaining notes are on the crystal's structure and ground state.", "In a crystal of molecules, the gap in r²SCAN+rVV10 was typically 35 to 45% narrower than by G₀W₀ in our tests."], "caution": "The crystal's structure or ground state is in some doubt; see the notes after the results.", "structure": {"cell": {"a": 7.198, "b": 6.559, "c": 12.656, "beta": 102.28}, "sites": [["Ga", "2a", 0, 0.0026, 0], ["S", "2a", 0.3594, 0.4074, 0.153], ["Br", "2a", 0.2966, 0.3773, 0.7758], ["Br", "2a", 0.2978, 0.0693, 0.9589], ["Br", "2a", 0.535, 0.169, 0.2548], ["Br", "2a", 0.5829, 0.4376, 0.5859], ["Br", "2a", 0.7618, 0.1647, 0.8716], ["Br", "2a", 0.9526, 0.3491, 0.4891], ["Br", "2a", 0.997, 0.1333, 0.1701]], "relaxed_in": "r²SCAN+rVV10", "starting_structure": "a calculated one from the Open Quantum Materials Database"}, "values": {"filled_shells": {"Ga 4s": {"electrons_per_atom": 0.9, "centre_eV": -7.0, "lower_mark_eV": -14.1, "upper_mark_eV": -5.0}, "Ga 4p": {"electrons_per_atom": 1.6, "centre_eV": null, "lower_mark_eV": null, "upper_mark_eV": -1.7}, "S 3p": {"electrons_per_atom": 3.5, "centre_eV": null, "lower_mark_eV": null, "upper_mark_eV": -1.3}, "Br 4p": {"electrons_per_atom": 5.2, "centre_eV": -1.49, "lower_mark_eV": -4.4, "upper_mark_eV": -0.3}}, "shares_within_0.3_eV_of_the_valence_band_top_percent": {"Br 4p": 95, "S 3p": 3, "the rest": 2}, "shares_within_0.3_eV_of_the_conduction_band_bottom_percent": {"Br 4p": 61, "S 3p": 27, "Ga 4p": 1, "the rest": 11}, "shares_of_the_highest_filled_state_percent": {"Br 4p": 91, "S 3p": 6, "the rest": 2}, "shares_of_the_lowest_empty_state_percent": {"Br 4p": 60, "S 3p": 27, "Ga 4p": 1, "the rest": 12}}, "ground_state": {"method": "r²SCAN+rVV10", "program": "our DFT code", "energy_above_hull_meV_per_atom": 0, "magnetic_order": "none"}, "notes_on_the_results": {"notes": ["Part of Ga 4p lies far down, among the s bands, which pull its lower mark down to −14.0 eV, and can pull its centre too, which comes out at −5.99 eV, so neither is given as a value.", "Part of S 3p lies far down, among the s bands, which pull its lower mark down to −10.5 eV, and can pull its centre too, which comes out at −4.95 eV, so neither is given as a value.", "The remaining notes are on the crystal's structure and ground state.", "The crystal's relaxation moved far from the starting structure."]}, "run_times": {"this_property": ["Our DFT code, r²SCAN+rVV10 single point with density of states (18 atoms, 48 k-points, 360-point k-mesh for the density of states): 93 s on 16 vCPUs (Intel Xeon)."]}}